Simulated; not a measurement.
{"formula": "Mn2GeSe4", "space_group": "I-42m", "property": "effective masses", "method": {"name": "r²SCAN+rVV10 without spin–orbit coupling or phonons, as the bare bands' conductivity masses, averaged over each edge's carriers at 300 K", "program": "The DFT code and BoltzTraP2 26.3.1", "known_error": "We have no test on magnets or on bands as narrow as its holes', whose masses depend strongly on the functional, and whose real carriers often hop as small polarons."}, "notes": ["A carrier's mass is the harmonic mean over directions.", "The distance to the next band is the least at one k-point, among the states within 0.1 eV of the edge.", "The moments are held in their order, which a real crystal may have lost at 300 K. Another order, even of nearly the same energy, can halve or double a heavy mass.", "Coordinates of k are in the reciprocal axes of the conventional cell.", "The remaining notes are on the crystal's structure and ground state.", "Without a U, the gap in r²SCAN+rVV10 of a compound with moments on an open d shell can be several times too narrow.", "r²SCAN+rVV10 can choose the wrong magnetic order, or give one to a crystal that really has none."], "structure": {"cell": {"a": 5.802, "c": 10.651}, "sites": [["Mn", "4d", 0, 0.5, 0.25], ["Ge", "2a", 0, 0, 0], ["Se", "8i", 0.2479, 0.2479, 0.1143]], "relaxed_in": "r²SCAN+rVV10", "starting_structure": "a calculated one from the Alexandria database"}, "values": {"electron_mass_mₑ": 0.95, "electron_masses_by_direction_mₑ": {"in the ab plane": 1.0, "along c": 0.84}, "electron_density_of_states_mass_mₑ": 0.89, "effective_density_of_conduction_states_at_300_K_per_cm3": 2.1e+19, "conduction_bottom_at": "zone-boundary point k = (0, 0, 1)", "distance_to_the_next_conduction_band_of_its_spin_eV": 1.06, "hole_mass_mₑ": 3.2, "hole_masses_by_direction_mₑ": {"in the ab plane": 2.9, "along c": 4.1}, "hole_density_of_states_mass_mₑ": 7.3, "effective_density_of_valence_states_at_300_K_per_cm3": 4.9e+20, "valence_top_at": "near k = (0.46, 0.16, 0)", "distance_to_the_next_valence_band_of_its_spin_eV": 0.11}, "ground_state": {"method": "r²SCAN+rVV10", "program": "dft", "energy_above_hull_meV_per_atom": 23, "magnetic_order": "antiferromagnetic"}, "notes_on_the_results": {"notes": ["The remaining notes are on the crystal's structure and ground state.", "Another structure of this formula, a measured one (COD 1536321) in space group Pnma, lies 21 meV per atom below the crystal."]}, "run_times": {"this_property": ["r²SCAN+rVV10 single point with band energies, 5 runs (7 atoms, 245 k-points, spin-polarised): from 21 s (bands at 49 k-points) to 28 s (bands at 263 k-points) on 16 vCPUs, summing to 2.1 min.", "r²SCAN+rVV10 single point with band energies, 2 runs (7 atoms, 245 k-points, spin-polarised): 22 s (bands at 4 k-points) and 23 s (bands at 1 k-point) on 4 vCPUs (AMD EPYC).", "BoltzTraP2, band interpolation and Boltzmann transport (7 atoms, 8 bands, 568 irreducible k-points): 29 s on 4 vCPUs (AMD EPYC).", "Together these used 39 vCPU-minutes."]}}